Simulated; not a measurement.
{"formula": "YFeNiSi2", "space_group": "I-4m2", "property": "relaxed structure and formation energy", "method": {"name": "r²SCAN", "program": "dft", "known_error": "On magnetic metals in our tests, it missed measured formation enthalpies by 0.08 eV per atom and volumes by 2% on average. Its competing phases and elements may have used any of our builds. Put on one zero, their energies agreed within 0.13 meV per atom in nine of ten, but about one magnetic run in fifty ended in another state."}, "notes": ["A learned potential took the relaxation's first steps, and DFT finished it. No distortion of lower symmetry was looked for, except any that an order of spins or orbitals brings, so the crystal may be unstable against one.", "The hull is built from a list of measured and predicted phases of these elements, in the same method. Most of those were relaxed by a learned potential and then loosely by DFT, which in a few left the potential's cell as it was.", "In our tests the cohesive energies of 22 transition metals missed by 0.4 eV per atom on average, and a compound carries its elements' errors in proportion.", "The states at the Fermi level are averaged over about 0.1 eV.", "Our list of phases has no other structure of this formula, so none was compared.", "r²SCAN puts the magnetic metals Cr, Fe and Co too low in energy beside many of their compounds, so one that has been made can seem unstable, most of all where that element is among its competing phases. In our tests, the formation energies of CoSb, Co₂P, Zr₂Co, HfCo₂, FeGe, FeSi and Cr₃Si lay about 0.1 to 0.2 eV per atom above measured ones, but those of Pt's alloys with Cr or Fe (CrPt₃, FePt, FePt₃ and Fe₃Pt) lay about as far below.", "r²SCAN can give a metal moments that are too large, or that the real one lacks, and can choose the wrong order."], "values": {"formation_energy_eV_per_atom": -0.716, "energy_above_hull_meV_per_atom": 10, "cohesive_energy_eV_per_atom": 5.27, "band_gap_eV": 0.0, "states_at_fermi_level_per_eV_per_atom": 0.55, "unenhanced_sommerfeld_coefficient_mJ_per_K2_per_mol_of_atoms": 1.3, "density_g_per_cm3": 5.72, "volume_Å3_per_atom": 15.08, "magnetic_order": "antiferromagnetic", "kind_of_order_is_decided_in_this_method": true, "net_moment_μB_per_formula_unit": 0.0, "dimensions_of_bonding": 3, "is_polar": false, "nearest_neighbours_Å": {"Fe–Si": 2.3, "Ni–Si": 2.3, "Y–Si": 3.07}, "neighbours": {"Y": "8 Si at 3.07 Å, 4 Fe at 3.11 Å and 4 Ni at 3.11 Å [2 more Si at 3.55 Å]", "Fe": "4 Si at 2.30 Å, 4 Ni at 2.81 Å and 4 Y at 3.11 Å", "Ni": "4 Si at 2.30 Å, 4 Fe at 2.81 Å and 4 Y at 3.11 Å", "Si": "2 Fe at 2.30 Å, 2 Ni at 2.30 Å, 1 Si at 2.48 Å and 4 Y at 3.07 Å [1 more Y at 3.55 Å]"}, "shortest_distances_of_other_pairs_Å": {"Y–Y": 3.97, "Fe–Fe": 3.97, "Ni–Ni": 3.97}, "lowest_mixture_of_other_formulas": [{"formula": "YFe2Si2", "space_group": "I4/mmm", "share_of_atoms": 0.5, "formation_energy_eV_per_atom": -0.578, "structure_is_from": "the Materials Project"}, {"formula": "YNi2Si2", "space_group": "I4/mmm", "share_of_atoms": 0.5, "formation_energy_eV_per_atom": -0.873, "structure_is_from": "the Materials Project"}], "energy_above_that_mixture_meV_per_atom": 10}, "structure": {"cell": {"a": 3.969, "c": 9.572}, "sites": [["Y", "2a", 0, 0, 0], ["Fe", "2c", 0, 0.5, 0.25], ["Ni", "2d", 0, 0.5, 0.75], ["Si", "4e", 0, 0, 0.3705]], "relaxed_in": "r²SCAN", "before_relaxation": {"source": "a calculated one from the Alexandria database", "space_group": "I-4m2", "cell": {"a": 3.892, "c": 9.836}, "sites": [["Y", "2a", 0, 0, 0], ["Fe", "2c", 0, 0.5, 0.25], ["Ni", "2d", 0, 0.5, 0.75], ["Si", "4e", 0, 0, 0.373]]}}, "notes_on_the_results": {"notes": ["The formation energy is relative to hcp Y (ferromagnetic in r²SCAN, unlike the real metal; the moments lower that metal by about 40 meV per Y atom), ferromagnetic bcc Fe, ferromagnetic fcc Ni and diamond Si."]}, "run_times": {"relaxation_and_ground_state": ["The learned potential PET-OMat, first guess at the structure, which DFT may not use (5 atoms): 8 s on 4 vCPUs (AMD EPYC).", "r²SCAN single point, 10 runs: from 7 s (5 atoms, 600 k-points, light settings) to 31 s (10 atoms, 256 k-points, spin-polarised, light settings) on 4 vCPUs (AMD EPYC), summing to 3.3 min.", "r²SCAN single point, 3 runs (10 atoms, spin-polarised): from 18 s (256 k-points, light settings) to 20 s (300 k-points, light settings) on 16 vCPUs (AMD EPYC), summing to 57 s.", "r²SCAN relaxation (5 atoms, 512 k-points, spin-polarised, 8 steps): 41 s on 4 vCPUs (AMD EPYC).", "r²SCAN relaxation, 2 runs (10 atoms, 240 k-points, spin-polarised): 18 s (5 steps) and 21 s (6 steps) on 16 vCPUs (AMD EPYC).", "r²SCAN single point with band energies (10 atoms, 588 k-points, bands at 240 k-points, spin-polarised): 34 s on 16 vCPUs (AMD EPYC).", "Together these used 51 vCPU-minutes."]}}